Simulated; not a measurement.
{"formula": "Sr2InAlTe5", "space_group": "Cmc2_1", "property": "orbital make-up of the electronic states", "method": {"name": "r²SCAN+rVV10, with Löwdin's projections of the states", "program": "our DFT code", "known_error": "In our tests on 61 crystals, our DFT code and VASP agreed within 0.05 eV on a centre and 1 point on a share nine times in ten, but another choice of orbitals often changes a share by 10 to 60% of itself, and typically moves a centre by 0.1 eV, or by 0.3 for an early metal's d and 0.7 for a metal's p."}, "notes": ["Our DFT code projects the states on free atoms' orbitals, made orthogonal by Löwdin's method, and our own script averages over energy, so counts and shares are approximate.", "A shell's centre is the mean energy of the middle 80% of its filled states, over all its element's atoms, and its marks are the means around their 10% and 90% points. Its count includes its share of the bonds, so a formally empty shell has one too.", "Energies are from the valence-band top, and states are counted down to −17 eV. A shell may have gaps between its marks, so its centre is a mean and needn't be a level. Weight in a distant band can pull a mark far out, and the centre too.", "The shares of the highest filled and the lowest empty state are means over any states that are degenerate with them. Those within 0.3 eV can differ, since a flatter band nearby can outweigh that state.", "The rest of the states lies in shells that aren't named, such as most elements' outer s, or in no orbital, as between the atoms. Most metals' empty p shells aren't projected on, so their neighbours' counts and shares take in part of that weight.", "The empty d shell of Sr is projected on for the shares, and not for the counts.", "The d shell of Sr is wide enough to take in part of the neighbours' states, so its weight in the filled states can be too high.", "These states are calculated without spin–orbit coupling, which would split In 5p and Te 5p.", "The remaining notes are on the crystal's structure and ground state.", "Without spin–orbit coupling, a narrow gap in r²SCAN+rVV10 of a compound of Sb, Te, Hg or Tl can be too wide as well as too narrow.", "With spin–orbit coupling a gap in r²SCAN+rVV10 is usually too narrow, so it needn't be nearer the real one than the gap without."], "values": {"filled_shells": {"In 5s": {"electrons_per_atom": 1.1, "centre_eV": -5.59, "lower_mark_eV": -10.5, "upper_mark_eV": -3.4}, "In 5p": {"electrons_per_atom": 1.7, "centre_eV": null, "lower_mark_eV": null, "upper_mark_eV": -1.3}, "Al 3p": {"electrons_per_atom": 1.8, "centre_eV": null, "lower_mark_eV": null, "upper_mark_eV": -1.3}, "Te 5s": {"electrons_per_atom": 1.8, "centre_eV": -10.44, "lower_mark_eV": -11.2, "upper_mark_eV": -7.7}, "Te 5p": {"electrons_per_atom": 4.8, "centre_eV": -1.82, "lower_mark_eV": -4.1, "upper_mark_eV": -0.5}}, "shares_within_0.3_eV_of_the_valence_band_top_percent": {"Te 5p": 89, "Sr 4d": 5, "Al 3p": 2, "In 5p": 1, "Te 5s": 1, "the rest": 2}, "shares_within_0.3_eV_of_the_conduction_band_bottom_percent": {"Te 5p": 38, "In 5s": 34, "Sr 4d": 10, "In 5p": 5, "Al 3p": 2, "Te 5s": 2, "the rest": 9}, "shares_of_the_highest_filled_state_percent": {"Te 5p": 87, "Sr 4d": 5, "Al 3p": 2, "Te 5s": 2, "In 5p": 1, "In 5s": 1, "the rest": 3}, "shares_of_the_lowest_empty_state_percent": {"In 5s": 35, "Te 5p": 34, "Sr 4d": 13, "In 5p": 7, "Al 3p": 2, "Te 5s": 1, "the rest": 7}}, "structure": {"cell": {"a": 4.3, "b": 20.609, "c": 13.324}, "sites": [["Sr", "4a", 0, 0.1119, 0], ["Sr", "4a", 0, 0.1174, 0.3791], ["In", "4a", 0, 0.2274, 0.6523], ["Al", "4a", 0, 0.4336, 0.23], ["Te", "4a", 0, 0.044, 0.6198], ["Te", "4a", 0, 0.28, 1.0017], ["Te", "4a", 0, 0.3132, 0.2994], ["Te", "4a", 0, 0.3616, 0.6863], ["Te", "4a", 0, 0.4946, 0.3986]], "relaxed_in": "r²SCAN+rVV10", "starting_structure": "a calculated one from the Alexandria database"}, "ground_state": {"method": "r²SCAN+rVV10", "program": "our DFT code", "energy_above_hull_meV_per_atom": 42, "magnetic_order": "none"}, "notes_on_the_results": {"notes": ["Part of In 5p lies far down, among the s bands, which pull its lower mark down to −10.7 eV, and can pull its centre too, which comes out at −4.50 eV, so neither is given as a value.", "Part of Al 3p lies far down, among the s bands, which pull its lower mark down to −10.7 eV, and can pull its centre too, which comes out at −4.74 eV, so neither is given as a value."]}, "run_times": {"this_property": ["Our DFT code, r²SCAN+rVV10 single point with density of states, 2 runs (18 atoms, 147 k-points, 845-point k-mesh for the density of states): 3.4 to 3.6 min each on 16 vCPUs (AMD EPYC).", "Of these, the runs added for the analysis of the shells (methods run: r²SCAN+rVV10) used 58 vCPU-minutes.", "Of these, the runs added for the analysis of the band edges (methods run: r²SCAN+rVV10) used 54 vCPU-minutes.", "A calculation may also rest on runs that weren't added for it."]}}